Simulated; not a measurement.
{"formula": "Cr2GeC", "space_group": "P6_3/mmc", "property": "the elastic constants, and the bulk, shear and Young's moduli", "method": {"name": "small strains, starting from the crystal as relaxed in LAK", "program": "VASP 6.6.1", "run_in": "LAK", "as_run": ["VASP strained the relaxed crystal, in LAK."], "in_general": "The cell is strained slightly along each independent direction, its atoms are relaxed, and the elastic constants are read from the stresses, in the ground state's own method and magnetic order. The moduli are Hill's means for a dense polycrystal at 0 K. They say how a perfect crystal gives at first, and nothing of when it yields or breaks. Our DFT code, VASP or ABINIT gives the forces and stresses, and our own scripts fit the constants to them. Outside our DFT code they also relax the atoms, and they correct VASP's stress for its cutoff."}, "notes": ["VASP strained the relaxed crystal, in LAK."], "structure": {"cell": {"a": 3.055, "c": 12.382}, "sites": [["Cr", "4f", "1/3", "2/3", 0.5843], ["Ge", "2c", "1/3", "2/3", 0.25], ["C", "2a", 0, 0, 0]], "relaxed_in": "LAK", "starting_structure": "a calculated one from the Materials Project"}, "values": {"bulk_modulus_in_GPa": 137, "shear_modulus_in_GPa": 90, "Young's_modulus_in_GPa": 223}, "notes_on_the_results": {"notes": ["Elastic constants in GPa (atoms relaxed under strains of about 2%, x along a and y in the plane of a and b): C₁₁ = 270, C₁₂ = 93.2, C₁₃ = 69.6, C₃₃ = 236, C₄₄ = 91.5.", "A polycrystal, by Hill's mean: bulk modulus 137 GPa, shear modulus 90.5 GPa, Young's modulus 223 GPa, Poisson's ratio 0.23."]}, "run_times": {"this_calculation": ["The learned potential PET-OMat, finite-difference Hessian to precondition DFT's relaxation, 5 runs (8 atoms): 7 to 10 s each on 4 vCPUs (Intel Xeon), summing to 43 s.", "VASP, LAK relaxation in a fixed cell for the elastic constants, 4 runs (8 atoms, 2,904 k-points, spin-polarised): from 13 min (3 steps) to 2.7 h (6 steps) on 32 vCPUs, summing to 5.4 h.", "VASP, LAK relaxation in a fixed cell for the elastic constants (8 atoms, 2,904 k-points, spin-polarised, 3 steps): 30 min on 16 vCPUs (AMD EPYC).", "Together these used 181 vCPU-hours."]}}